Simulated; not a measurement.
{"formula": "Li3LaTe3", "space_group": "R-3", "property": "lattice thermal conductivity", "of": {"temperature_K": 300}, "method": {"name": "the phonons' Boltzmann equation with three-phonon, four-phonon and isotope scattering, and wave-like tunnelling between branches, on forces from r²SCAN+rVV10", "program": "The DFT code, phono3py 4.13 and FourPhonon 1.3, with our own scripts for the force constants", "known_error": "In our test of r²SCAN near 300 K on 44 crystals that are bonded in three dimensions, it lay typically 13% above single crystals' measured values and 50% above polycrystals', and one in ten was off by a factor of 2."}, "notes": ["The crystal is taken as perfectly ordered, and any mixing of its elements on one kind of site, as in a solid solution, would usually lower the conductivity, and greatly if their masses differ widely.", "The conductivity is a mean over directions, for the perfect lattice as it is at 0 K, whether or not that survives to this temperature.", "The force constants were fitted to the forces in 100 randomly displaced supercells, with Born charges found by perturbation theory with r²SCAN.", "The strongest bonds set the cubic forces' share, which says little of a loosely held atom.", "The carriers' medians are weighted by the heat that each mode carries, and that of the free path needn't be the product of the other two. These medians follow whichever modes still carry the heat, so more scattering can raise them.", "Branches are counted from the lowest at each wavevector.", "The phonons' mesh has 729 wavevectors, and a listed mode's share of the heat is that of all its equivalent wavevectors together. The modes nearest Γ also stand for the longer waves that the mesh misses, so their shares, and those of the lowest frequencies, depend on the mesh.", "Tunnelling between branches is in the conductivity, and is left out of the shares of the heat and of the medians.", "Wavevectors q are in the reciprocal axes of the conventional cell.", "The values leave out spin–orbit coupling.", "The remaining notes are on the crystal's structure and ground state.", "The gap in r²SCAN+rVV10 is typically 20 to 30% too narrow, by our tests.", "With spin–orbit coupling a gap in r²SCAN+rVV10 is usually too narrow, so it needn't be nearer the real one than the gap without."], "structure": {"cell": {"a": 7.988, "c": 22.353}, "sites": [["Li", "18f", 0.0053, 0.319, 0.1231], ["La", "6c", 0, 0, 0.334], ["Te", "18f", 0.0027, 0.3498, 0.9156]], "relaxed_in": "r²SCAN+rVV10", "starting_structure": "a calculated one from the Alexandria database"}, "values": {"conductivity_W_per_m_K": 2.7, "conductivity_by_axis_W_per_m_K": {"a": 2.5, "b": 2.5, "c": 3.1}, "isotopically_pure_conductivity_W_per_m_K": 2.8, "conductivity_in_100_nm_grains_W_per_m_K": 1.6, "conductivity_by_axis_within_one_100_nm_grain_W_per_m_K": {"a": 1.5, "b": 1.5, "c": 1.8}, "frequency_below_which_heat_is_carried_in_100_nm_grains_cm-1": {"50%": 36, "90%": 97}, "percent_of_heat_by_the_lowest_three_branches_in_100_nm_grains": 68, "lattice_thermal_diffusivity_mm2_per_s": 2.1, "isochoric_heat_capacity_MJ_per_m3_K": 1.31, "heat_carriers": {"median_free_path_nm": 71, "median_speed_km_per_s": 1.7, "median_lifetime_ps": 40, "percent_of_heat_capacity_that_carries_half_the_heat": 0.82}, "frequency_below_which_heat_is_carried_cm-1": {"50%": 29, "90%": 69}, "percent_of_heat_by_frequency_cm-1": {"0 to 20": 29, "20 to 40": 45, "40 to 60": 12, "60 to 80": 7, "80 to 100": 2, "100 to 120": 2, "over 120": 3}, "percent_of_heat_by_branch": {"1": 33, "2": 24, "3": 24, "4": 1, "5": 1, "6": 2, "7 to 42": 15}, "modes_that_carry_the_most_heat": [{"branch": 1, "at": "q = (1/9, 0, 0)", "equivalent_wavevectors": 6, "frequency_cm-1": 9, "speed_km_per_s": 1.7, "lifetime_ps": 290, "percent_of_heat": 4.7}, {"branch": 3, "at": "q = (1/9, 0, 0)", "equivalent_wavevectors": 6, "frequency_cm-1": 17, "speed_km_per_s": 3.1, "lifetime_ps": 78, "percent_of_heat": 4.4}, {"branch": 3, "at": "q = (0, 0, 1/3)", "equivalent_wavevectors": 2, "frequency_cm-1": 17, "speed_km_per_s": 3.5, "lifetime_ps": 130, "percent_of_heat": 2.9}, {"branch": 1, "at": "q = (1/9, 0, 1/3)", "equivalent_wavevectors": 6, "frequency_cm-1": 13, "speed_km_per_s": 1.8, "lifetime_ps": 180, "percent_of_heat": 2.9}, {"branch": 1, "at": "q = (0, 1/9, 1/3)", "equivalent_wavevectors": 6, "frequency_cm-1": 13, "speed_km_per_s": 1.8, "lifetime_ps": 170, "percent_of_heat": 2.7}, {"branch": 3, "at": "q = (0, 1/9, 1/3)", "equivalent_wavevectors": 6, "frequency_cm-1": 25, "speed_km_per_s": 3.3, "lifetime_ps": 48, "percent_of_heat": 2.6}, {"branch": 3, "at": "q = (1/9, 0, 1/3)", "equivalent_wavevectors": 6, "frequency_cm-1": 25, "speed_km_per_s": 3.3, "lifetime_ps": 48, "percent_of_heat": 2.5}, {"branch": 2, "at": "q = (1/9, 0, 0)", "equivalent_wavevectors": 6, "frequency_cm-1": 12, "speed_km_per_s": 2.2, "lifetime_ps": 78, "percent_of_heat": 2.2}], "heat_capacity_weighted_anharmonic_linewidth_percent_of_frequency": 1.9, "cubic_forces_at_classical_thermal_displacements_percent_of_harmonic": 24, "four_phonon_percent_of_heat_carrying_phonons_scattering": 8, "tunnelling_percent_of_conductivity": 4}, "ground_state": {"method": "r²SCAN+rVV10", "program": "dft", "energy_above_hull_meV_per_atom": 34, "magnetic_order": "none"}, "notes_on_the_results": {"notes": ["The conductivity would be 9% higher without four-phonon scattering, and unchanged in the relaxation-time approximation.", "Our own correction for the longest sound waves, which phono3py's mesh samples poorly, gives 12% of the conductivity.", "The grains' walls are taken to scatter every phonon. The conductivity in grains includes 0.11 W/(m K) of tunnelling, which was calculated again with the walls' scattering added to the modes' widths. The values by axis within one grain include tunnelling.", "Tunnelling isn't calculated again for the mean values without four-phonon scattering and with one isotope of each element, but is held at 0.11 W/(m K).", "By the fitted force constants, the lowest optical mode at Γ is 52 cm⁻¹, with 95% of its kinetic energy on Te; and the lowest mode of the waves that double the cell, at q = (1/2, 0, 1/2), is 35 cm⁻¹, moving the atoms mostly perpendicular to c, with 70% of its kinetic energy on Te and 27% on La. Under 40 cm⁻¹ the fit can be off by tens of cm⁻¹, and can hide a weak instability. A mode can be low because its atoms are heavy, so these shares needn't show which atom is held most loosely.", "A separate calculation of its harmonic spectrum, by frozen waves, found no imaginary mode at its own wavevectors."]}, "run_times": {"this_property": ["Drawing of randomly displaced supercells: 2 s on 4 vCPUs (AMD EPYC).", "r²SCAN+rVV10 single point, 104 runs: from 4 s (42 atoms, 4 k-points) to 55 s (70 atoms, 9 k-points) on 16 vCPUs, summing to 31 min.", "r²SCAN DFPT permittivity and Born charges with their ground state (14 atoms, 50 k-points, further k-points of its own for the field's response): 17 s on 16 vCPUs (AMD EPYC).", "phono3py and FourPhonon, phonon Boltzmann transport with three-phonon scattering and randomly sampled four-phonon processes, after a fit of force constants to given forces (14 atoms, 729 three-phonon q-points): 6.0 min on 16 vCPUs (AMD EPYC).", "Together these used 9.9 vCPU-hours."]}}